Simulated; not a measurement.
{"material": "amorphous SiO₂/largely crystalline HfO₂ with an oxide layer of 50% Li and 50% Sn, at 3.6×10¹⁴ cations/cm²", "family": "thinner and thicker dipole layers between amorphous silica and largely crystalline hafnia", "design": {"dopant": "Sn", "codopant": "Li", "share": 50, "cations": 4}, "added_cations_1e14_per_cm2": {"Li": 1.81, "Sn": 1.81}, "method": "Learned potentials made this structure. NEP89 quenched the two films, and PET-MAD relaxed them, and then, with every mass set to 25 u, melted the middle of the stack at 5000 K, held it at 3200 K for 4.5 ps, cooled it to 1400 K in 9 ps and then to 100 K, and relaxed it. r²SCAN at 500 eV (PAW, Γ point, dipole correction) then relaxed it for up to 12 steps, towards 0.12 eV/Å. Atoms tagged 0 stayed where the potentials put them, and those tagged 2 moved as one body. The undoped stacks' and crystalline oxides' values were calculated beforehand in the DFT code, with the same PAW files. A threshold shift is the vacuum step of a blank, which is the same stack with a layer of HfO₂, less this stack's. The blank's layer has as many cations as this one. What HSE06 adds to the blank is taken from a blank with eight. No cell was tested for whether bonds still join the silica to the hafnia.", "check_against_measurements": "At this dose the method failed its check. With La, Al and Y, mean shifts from the blank were 0.165 V off, where predicting no shift gives 0.166, though the three came out in the measured order. From the stack with no layer, which wasn't the check's zero, they were 0.05 V off. The measured values were interpolated or scaled from other doses, and the other elements and quantities are unchecked at this one. No measured shift was compared for Li. No measured shift was compared for Sn.", "limits": "There is no silicon channel, gate metal or fixed charge, and the layer was put at the interface by hand. The potentials have no explicit long-range electrostatics. PET-MAD's energies favour large dipoles more than r²SCAN's do, so it probably exaggerates differences between layers. The slab's free faces can set its gap. The melt's height is fixed by an assumed volume for each oxide, which the added thickness mostly repeats.", "note": "This is one small glass. Its step scatters from glass to glass by 0.6 to 1.2 V, depending on the layer, so only the mean of many is a prediction. A state's shares are as the DFT code divides it among the atoms, and another division would give other shares.", "zero_of_the_shifts": "The blank only adds HfO₂ to HfO₂, which should shift nothing, yet its vacuum step lies 0.21 ± 0.05 V from that of the stack with no layer, for an unknown cause. So the zero of these shifts is unsure by about that much, and those from the blank were mostly more negative than the measured ones.", "threshold_shift_of_all_cells_V": {"mean": -0.306, "standard_error": 0.077, "cells": 124, "mean_from_the_stack_with_no_layer": -0.094}, "r2SCAN": {"vacuum_step_hafnia_less_silica_eV": -2.415, "slab_gap_eV": 2.758, "highest_filled_state_shares": {"O": 0.93, "Si": 0.04, "Hf": 0.0, "Li": 0.03, "Sn": 0.01}, "lowest_empty_state_shares": {"O": 0.49, "Si": 0.02, "Hf": 0.36, "Li": 0.0, "Sn": 0.13}, "threshold_shift_V": 0.952, "largest_force_left_eV_per_angstrom": 0.095, "dopants": {"Li": {"effective_coordination_number": 2.22, "oxygen_bond_angstrom": 1.908, "share_of_its_oxygens_on_Si": 0.6, "share_of_its_oxygens_on_Hf": 0.6}, "Sn": {"effective_coordination_number": 4.61, "oxygen_bond_angstrom": 1.992, "share_of_its_oxygens_on_Si": 0.6, "share_of_its_oxygens_on_Hf": 0.5}}, "Si_O_Si_bridges": 40, "oxygens_on_one_Si": 16, "O_O_bonds": 0}, "structure_from_the_learned_potentials": {"cell_angstrom": [10.5, 10.5, 27.0], "elements": "O Si O Si O O Si Si O Si O Si O O O O Si O O O O Si Si O O O Si O O O O O Si O O O O Si O O O O Si O O Si Si Si O O O Si O O Si O O O O O O Si Si O O O O O Si Si Si Si O O O O O Hf O Hf O Hf O O O O Hf O O O Hf O O O Hf Hf O O O O O Hf O O O Hf O O O O O Hf Hf Hf Hf Hf Hf O O Hf O O O O Hf Hf O Hf O O Hf O Hf O O O O Hf Hf Hf O O O O Li O O O Sn Li Sn O O", "tags": "110001111000001110101000011001101010100010010100000011001001111111111100121211121111221212211211111221221222122112122122212212122222111122121211111111111", "positions_angstrom": [[3.87, 2.924, 16.211], [5.259, 5.347, 12.192], [5.775, 4.204, 5.286], [0.482, 7.724, 5.929], [7.397, 4.171, 7.296], [2.882, 3.498, 9.635], [6.69, 1.233, 10.283], [0.056, 8.572, 14.641], [6.27, 4.047, 12.224], [7.151, 4.893, 5.849], [1.87, 5.605, 8.164], [2.647, 4.184, 8.175], [4.549, 8.046, 6.187], [10.038, 4.964, 7.16], [6.861, 2.555, 9.349], [5.56, 6.096, 10.788], [5.714, 7.196, 9.622], [0.224, 9.252, 5.385], [7.266, 7.817, 9.644], [6.677, 8.81, 7.3], [3.713, 4.895, 12.275], [1.114, 0.074, 5.837], [10.056, 5.0, 5.529], [2.691, 8.866, 8.09], [0.391, 0.531, 7.205], [1.176, 4.7, 11.827], [2.404, 4.022, 12.678], [0.072, 7.45, 7.504], [1.223, 1.496, 5.056], [10.302, 5.783, 9.708], [7.981, 1.38, 11.283], [8.544, 4.627, 5.025], [3.09, 8.997, 9.678], [0.797, 4.043, 5.049], [2.734, 2.464, 12.295], [3.434, 2.932, 5.34], [6.882, 10.381, 9.428], [5.918, 7.465, 6.818], [4.088, 4.281, 7.439], [10.306, 6.548, 5.047], [6.094, 8.618, 14.906], [8.363, 1.619, 7.39], [0.286, 5.98, 8.185], [10.185, 1.394, 12.304], [2.669, 10.062, 5.891], [6.719, 3.095, 13.483], [9.507, 0.617, 8.013], [7.537, 9.067, 8.645], [5.611, 6.534, 8.11], [2.092, 7.518, 5.877], [8.942, 9.605, 8.118], [4.738, 3.371, 6.243], [9.691, 3.412, 10.645], [9.927, 1.102, 9.519], [7.131, 2.637, 7.78], [1.788, 3.089, 7.302], [9.236, 5.626, 12.028], [5.706, 2.26, 7.013], [6.842, 6.506, 5.881], [6.806, 1.462, 13.555], [3.009, 0.138, 9.893], [9.519, 1.829, 10.891], [6.443, 7.118, 14.472], [5.432, 6.351, 13.462], [1.577, 9.055, 14.672], [4.658, 8.412, 9.779], [5.303, 1.398, 11.064], [2.154, 8.252, 10.684], [9.17, 6.388, 13.432], [10.263, 4.863, 11.045], [1.808, 2.898, 5.665], [3.081, 8.616, 6.525], [7.626, 8.495, 17.186], [2.047, 9.045, 21.971], [9.879, 2.014, 15.374], [5.547, 9.043, 21.967], [1.848, 7.931, 17.757], [0.346, 6.506, 17.74], [5.468, 7.96, 18.168], [3.798, 2.646, 21.533], [2.243, 0.22, 18.316], [3.863, 1.594, 17.819], [9.286, 2.773, 17.869], [5.52, 5.434, 18.268], [3.8, 4.115, 20.142], [7.299, 4.114, 20.151], [5.474, 4.23, 16.453], [2.056, 6.602, 21.916], [2.082, 5.46, 18.272], [0.297, 4.118, 20.155], [7.296, 2.641, 21.538], [5.625, 3.512, 14.581], [5.534, 0.26, 18.307], [9.046, 6.601, 21.923], [2.274, 9.529, 16.531], [0.325, 1.519, 17.886], [10.404, 7.515, 13.408], [9.342, 5.536, 14.747], [5.575, 2.779, 17.98], [2.051, 3.794, 21.963], [7.301, 1.389, 19.952], [5.6, 9.401, 16.698], [3.805, 6.644, 19.957], [0.289, 1.392, 19.957], [2.059, 4.073, 14.267], [5.55, 5.233, 20.439], [0.295, 9.364, 20.157], [7.3, 6.642, 19.96], [3.78, 5.524, 16.29], [3.796, 9.363, 20.151], [9.045, 3.793, 21.971], [8.856, 1.257, 13.775], [2.27, 4.197, 16.246], [3.798, 7.895, 21.544], [3.731, 6.876, 17.824], [0.297, 7.897, 21.551], [9.047, 5.234, 20.447], [0.389, 10.433, 16.66], [5.548, 1.35, 21.903], [7.297, 7.894, 21.547], [3.796, 1.389, 19.951], [7.335, 0.546, 16.3], [7.299, 9.361, 20.153], [5.548, 6.599, 21.917], [8.928, 9.794, 16.565], [0.296, 2.646, 21.541], [9.407, 9.792, 14.478], [5.548, 10.477, 20.434], [0.299, 6.644, 19.965], [9.045, 9.045, 21.975], [2.046, 10.481, 20.44], [5.544, 3.792, 21.964], [7.112, 6.704, 17.855], [10.128, 7.932, 16.128], [6.557, 6.172, 15.866], [8.972, 5.914, 18.241], [2.045, 1.354, 21.908], [9.045, 10.481, 20.441], [7.41, 1.875, 17.871], [2.05, 5.234, 20.441], [7.429, 3.643, 16.602], [9.043, 1.351, 21.914], [1.913, 2.68, 17.613], [3.876, 8.295, 16.373], [4.498, 1.849, 14.711], [0.349, 4.824, 16.576], [8.988, 0.267, 18.347], [3.948, 0.295, 16.22], [3.461, 1.861, 10.57], [1.544, 7.772, 12.211], [9.21, 3.868, 15.762], [8.315, 3.327, 13.823], [7.815, 7.231, 13.608]]}, "structure_after_r2SCAN": {"cell_angstrom": [10.5, 10.5, 27.0], "elements": "O Si O Si O O Si Si O Si O Si O O O O Si O O O O Si Si O O O Si O O O O O Si O O O O Si O O O O Si O O Si Si Si O O O Si O O Si O O O O O O Si Si O O O O O Si Si Si Si O O O O O Hf O Hf O Hf O O O O Hf O O O Hf O O O Hf Hf O O O O O Hf O O O Hf O O O O O Hf Hf Hf Hf Hf Hf O O Hf O O O O Hf Hf O Hf O O Hf O Hf O O O O Hf Hf Hf O O O O Li O O O Sn Li Sn O O", "tags": "110001111000001110101000011001101010100010010100000011001001111111111100121211121111221212211211111221221222122112122122212212122222111122121211111111111", "positions_angstrom": [[3.726, 3.132, 16.086], [5.096, 5.44, 12.126], [5.775, 4.204, 5.286], [0.482, 7.724, 5.929], [7.397, 4.171, 7.296], [2.871, 3.496, 9.636], [6.664, 1.227, 10.275], [-0.092, 8.72, 14.512], [6.103, 4.138, 12.128], [7.151, 4.893, 5.849], [1.87, 5.605, 8.164], [2.647, 4.184, 8.175], [4.549, 8.046, 6.187], [10.038, 4.964, 7.16], [6.879, 2.547, 9.354], [5.43, 6.161, 10.734], [5.687, 7.248, 9.592], [0.224, 9.252, 5.385], [7.254, 7.825, 9.648], [6.677, 8.81, 7.3], [3.548, 5.005, 12.223], [1.114, 0.074, 5.837], [10.056, 5.0, 5.529], [2.691, 8.866, 8.09], [0.391, 0.531, 7.205], [1.029, 4.664, 11.749], [2.283, 4.068, 12.605], [0.072, 7.45, 7.504], [1.223, 1.496, 5.056], [10.244, 5.832, 9.684], [7.957, 1.362, 11.309], [8.544, 4.627, 5.025], [3.087, 9.005, 9.669], [0.797, 4.043, 5.049], [2.715, 2.514, 12.294], [3.434, 2.932, 5.34], [6.891, 10.385, 9.428], [5.918, 7.465, 6.818], [4.088, 4.281, 7.439], [10.306, 6.548, 5.047], [5.947, 8.79, 14.749], [8.363, 1.619, 7.39], [0.286, 5.98, 8.185], [10.157, 1.557, 12.278], [2.669, 10.062, 5.891], [6.575, 3.222, 13.393], [9.507, 0.617, 8.013], [7.537, 9.067, 8.645], [5.611, 6.534, 8.11], [2.092, 7.518, 5.877], [8.942, 9.605, 8.118], [4.738, 3.371, 6.243], [9.504, 3.471, 10.553], [9.91, 1.12, 9.52], [7.131, 2.637, 7.78], [1.788, 3.089, 7.302], [9.119, 5.69, 11.968], [5.706, 2.26, 7.013], [6.842, 6.506, 5.881], [6.636, 1.6, 13.467], [2.926, 0.144, 9.905], [9.469, 1.888, 10.852], [6.296, 7.285, 14.328], [5.276, 6.467, 13.376], [1.43, 9.196, 14.544], [4.678, 8.501, 9.729], [5.261, 1.392, 11.02], [2.197, 8.209, 10.672], [9.003, 6.52, 13.328], [10.121, 4.894, 10.989], [1.808, 2.898, 5.665], [3.081, 8.616, 6.525], [7.493, 8.699, 17.028], [1.911, 9.295, 21.82], [9.715, 2.143, 15.29], [5.411, 9.293, 21.816], [1.714, 8.131, 17.595], [0.203, 6.709, 17.583], [5.343, 8.174, 18.013], [3.662, 2.895, 21.382], [2.109, 0.428, 18.165], [3.719, 1.8, 17.668], [9.142, 2.976, 17.74], [5.386, 5.662, 18.129], [3.664, 4.365, 19.991], [7.163, 4.364, 20.0], [5.332, 4.436, 16.323], [1.92, 6.852, 21.765], [1.946, 5.678, 18.126], [0.161, 4.368, 20.004], [7.161, 2.891, 21.387], [5.501, 3.678, 14.49], [5.41, 0.48, 18.154], [8.911, 6.851, 21.772], [2.142, 9.726, 16.374], [0.174, 1.719, 17.716], [10.255, 7.626, 13.311], [9.091, 5.712, 14.684], [5.423, 2.995, 17.852], [1.915, 4.044, 21.812], [7.165, 1.638, 19.801], [5.472, 9.602, 16.538], [3.67, 6.893, 19.806], [0.154, 1.642, 19.806], [1.889, 4.18, 14.177], [5.414, 5.482, 20.288], [0.159, 9.613, 20.006], [7.164, 6.891, 19.81], [3.636, 5.728, 16.152], [3.66, 9.613, 20.0], [8.909, 4.042, 21.82], [8.698, 1.388, 13.631], [2.135, 4.395, 16.129], [3.663, 8.144, 21.393], [3.598, 7.089, 17.671], [0.161, 8.146, 21.4], [8.911, 5.483, 20.296], [0.254, 10.596, 16.532], [5.412, 1.599, 21.752], [7.161, 8.143, 21.396], [3.66, 1.638, 19.8], [7.188, 0.741, 16.143], [7.163, 9.61, 20.002], [5.413, 6.849, 21.766], [8.784, 10.008, 16.419], [0.16, 2.895, 21.39], [9.267, 9.941, 14.337], [5.412, 10.727, 20.283], [0.163, 6.894, 19.814], [8.909, 9.294, 21.824], [1.91, 10.73, 20.289], [5.409, 4.041, 21.813], [6.986, 6.917, 17.702], [9.976, 8.101, 16.001], [6.417, 6.372, 15.735], [8.842, 6.129, 18.111], [1.91, 1.603, 21.757], [8.91, 10.731, 20.29], [7.248, 2.082, 17.725], [1.914, 5.484, 20.29], [7.287, 3.852, 16.493], [8.907, 1.6, 21.763], [1.767, 2.878, 17.488], [3.747, 8.505, 16.233], [4.349, 1.998, 14.586], [0.204, 5.013, 16.431], [8.846, 0.477, 18.197], [3.817, 0.505, 16.062], [3.414, 1.856, 10.57], [1.407, 7.761, 12.115], [9.073, 4.013, 15.642], [8.178, 3.45, 13.717], [7.655, 7.389, 13.432]]}, "run_times": ["melt and quench of 2 cells with the learned potential PET-MAD, 64 runs (153 atoms): 2,410 to 6,810 s each on 4 vCPUs (AMD EPYC, Intel Xeon).", "r²SCAN relaxation, 128 runs (153 atoms): 100 to 807 s each on 16 vCPUs (AMD EPYC, Intel Xeon).", "HSE06 single point, 4 runs (153 atoms): 536 to 932 s each on 16 vCPUs (AMD EPYC, Intel Xeon)."]}